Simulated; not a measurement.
{"formula": "Sr2PdAgAl4", "space_group": "Amm2", "property": "plasma frequency and Fermi velocity", "method": {"name": "r²SCAN", "program": "The DFT code and BoltzTraP2 26.3.1", "known_error": "In our tests on 28 metals, its plasma frequencies missed the measured ones by 13% in the median and were mostly too high, most of all in the magnets Fe and FeSn, at 1.7 and 2.6 times the measured."}, "notes": ["BoltzTraP2 interpolated the bands from 1304 irreducible k-points. The sums over the Fermi surface are at 300 K, without spin–orbit coupling. The plasma frequency is Drude's, unscreened. All electrons are taken to have one mean free path λ, which isn't calculated. Correlations that make electrons heavier are left out."], "structure": {"cell": {"a": 7.453, "b": 4.291, "c": 11.562}, "sites": [["Sr", "2a", 0, 0, 0], ["Sr", "2b", 0.5, 0, 0.0957], ["Pd", "2a", 0, 0, 0.2695], ["Ag", "2b", 0.5, 0, 0.8213], ["Al", "4c", 0.1817, 0, 0.7252], ["Al", "4c", 0.3044, 0, 0.3692]], "relaxed_in": "r²SCAN", "starting_structure": "a calculated one from the Open Quantum Materials Database"}, "values": {"plasma_frequency_eV": 4.35, "rms_fermi_velocity_1e5_m_per_s": 6.26, "resistivity_times_mean_free_path_1e-16_ohm_m2": 17.4, "lowest_plasma_frequency_eV": 3.71, "highest_plasma_frequency_eV": 4.74, "resistivity_times_mean_free_path_along_best_axis_1e-16_ohm_m2": 15.6, "resistivity_times_mean_free_path_along_worst_axis_1e-16_ohm_m2": 20.4}, "ground_state": {"method": "r²SCAN", "program": "dft", "energy_above_hull_meV_per_atom": 18, "magnetic_order": "none"}, "notes_on_the_results": {"notes": ["The plasma frequency is 4.74 eV along b, 4.52 along a and 3.71 along c, with a root mean square of 4.35. On their own k-mesh, these sums have 0.43 states per eV and atom at the Fermi level.", "The resistivity times λ is 15.6 × 10⁻¹⁶ Ω m² along b, 16.9 along a and 20.4 along c, with a harmonic mean of 17.4."]}, "run_times": {"this_property": ["r²SCAN single point with band energies (8 atoms, 240 k-points, bands at 83 k-points): 25 s on 4 vCPUs (AMD EPYC).", "r²SCAN single point with band energies, 6 runs (8 atoms, 240 k-points): from 10 s (bands at 204 k-points) to 29 s (bands at 1,304 k-points) on 16 vCPUs (AMD EPYC), summing to 1.8 min.", "BoltzTraP2, band interpolation and Boltzmann transport, 4 runs (8 atoms, 6 bands): from 8 s (83 irreducible k-points) to 13 s (1,304 irreducible k-points) on 4 vCPUs (AMD EPYC), summing to 39 s.", "Together these used 33 vCPU-minutes."]}}